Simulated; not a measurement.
{"material": "amorphous HfO₂", "defect": "P in place of Hf", "method": "These results are calculated by density functional theory, in the hybrid HSE06 unless a key names another functional. The film is modelled by 6 periodic cells, with no surface, which were chosen from 12 for a low energy and a wide gap. First the learned potential PET-MAD-S 1.6 quenched them from the melt at about 70 K/ps, with springs to keep hot anions from pairing. r²SCAN then aged each by keeping whichever of over 100 local disturbances lowered it, and r²SCAN+rVV10 relaxed it to zero stress. Plain r²SCAN then relaxed its atoms once more. Each site is a random Hf atom of a cell. The film only relaxes about the defect, and isn't melted or annealed with it, so an impurity that was there during growth may be bonded otherwise. Our plane-wave PAW DFT code relaxed each charge at fixed volume and spin, first in r²SCAN (500 eV) from distorted starts and from the neighbouring charges' structures, and then in HSE06 (450 eV) from the best of those, at Γ. Spin–orbit coupling and zero-point motion are left out. Charged cells have Kumagai and Oba's correction, and vertical levels that of Gake et al., both in our own code, with the film's dielectric constants from perturbation theory in r²SCAN, at Γ in one to three of its cells.", "known_error": "In our tests, mostly on vacancies, H and main-group guests in oxides and nitrides, a site's thermodynamic level in HSE06 moved by 0.05 eV in VASP at the same structures (root mean square), by 0.2 in a cell four times as large, and by 0.2 with 60% more starts, which moved a mean of six sites by 0.1. Most hardly moved, and a few by 1 eV or more. Those starts moved HSE06's vertical levels by 0.4 eV, and formation energies in both HSE06 and r²SCAN by 0.2, apart from two sites in Si₃N₄. Where we compared them, HSE06's gaps of such cells lay from about 1.5 eV under measured ones (SiO₂ and AlN) to about 1 over (Nb₂O₅), so whether a level near an edge is in a real film's gap isn't settled.", "check_against_measurements": "In HSE06, eleven vertical levels in amorphous oxides were 0.9 eV from measured absorption, photoemission and detrapping energies (root mean square), which misses our bar of 0.6, though an absorption also has the attraction that these leave out. The error in a change was 1.2 eV, against 2.1 for predicting none. HSE06's thermodynamic levels in two silicate glasses failed against redox potentials in melts: under 80% of pairs were in order, and changes were worse than predicting none. A melt compensates each charge and these cells don't, and the errors follow the defect's charge, by about 1 eV for each unit.", "definitions": "A level is the Fermi level at which two relaxed charges are equal in energy, whatever barrier lies between them. A vertical level keeps the atoms of its first charge, and has no attraction between electron and hole. Each method's edges are its own highest filled and lowest empty levels of the same cell with nothing added. They can be tail states, and they and the film's own traps can lie on the miscoordinated atoms that a fast quench leaves. U is the level at which a charge gains an electron less that at which it loses one. It is given only at sites where every carrier is on or beside the defect, and the spin on the P changes in both steps with no bond between anions made or broken, so its mean needn't be the difference of the mean levels. A carrier counts as spread if under about half of it lies in a sphere of 15 atoms' volume. So small a cell can't hold a shallow, hydrogen-like state. A state with no unpaired electron is spin-restricted. Each method has its own state of each charge, which is the lowest that it found, except that one with a spread carrier has to be 0.7 eV lower to count, and one with a carrier trapped elsewhere 0.5 eV. Charges that weren't tried can be lower, as the film itself can trap further carriers. A bond is any contact within 0.45 Å of the covalent radii's sum that no third atom bridges at over 80°. Formation energies have the Fermi level at the method's own valence edge, and exchange atoms with black P and hcp Hf. They leave out what the glass itself gained, where undoing the defect shows a gain. If the P held all the change, its formal valence would be the charge plus 4. An atom's spin or share is that in its Voronoi cell.", "charges_tried": ["+1", "0", "−1"], "site": "6 of 6", "place_angstrom": [0.54, 1.5, 5.99], "bonds_of_the_Hf_that_was_there_in_r2scan": "O at 1.91, O at 2.03, O at 2.04, O at 2.06, O at 2.21, O at 2.51 Å", "the_host_cells_atoms_by_number_of_bonds_in_r2scan": {"Hf": {"5": 1, "6": 12, "7": 19, "8": 4}, "O": {"2": 3, "3": 42, "4": 25, "5": 2}}, "structure_before_relaxing_made_from_the_r2scan_host": {"lattice_angstrom": [[11.318, 0.218, -0.187], [0.216, 10.967, -0.018], [-0.187, -0.018, 10.689]], "positions_angstrom": {"Hf1": [10.1, 7.27, 6.88], "Hf2": [10.08, 7.34, -0.16], "Hf3": [4.22, 4.71, 1.27], "Hf4": [3.18, 8.56, 7.41], "Hf5": [4.3, 5.72, 5.97], "Hf6": [0.74, 1.91, 9.26], "Hf7": [3.31, 7.65, 10.53], "Hf8": [9.92, 6.94, 3.65], "Hf9": [4.31, 1.42, 3.61], "Hf10": [8.03, 4.73, 6.18], "Hf11": [7.99, 10.23, 10.1], "Hf12": [1.18, 5.61, 9.34], "Hf13": [7.8, 1.91, 4.42], "Hf14": [5.63, 3.45, 8.88], "Hf15": [8.94, 9.8, 5.06], "Hf16": [10.22, 3.78, 3.94], "Hf17": [-0.33, 9.79, 8.67], "Hf18": [8.78, 4.35, 9.51], "Hf19": [6.71, 10.39, 2.45], "Hf20": [6.57, 7.14, 8.35], "Hf21": [2.04, 3.28, 3.38], "Hf22": [1.45, 6.5, 2.17], "Hf23": [1.15, 5.49, 5.66], "Hf24": [7.9, 4.55, 2.11], "Hf25": [3.75, 8.6, 3.21], "Hf26": [6.62, 7.55, 4.53], "Hf27": [10.22, 2.08, 1.03], "Hf28": [1.9, 0.21, 1.03], "Hf29": [3.78, 1.9, 6.77], "Hf30": [4.54, -0.04, 9.56], "Hf31": [6.94, 7.34, 1.05], "Hf32": [6.18, 10.42, 6.59], "Hf33": [1.08, 9.06, 5.13], "Hf34": [10.05, 9.96, 1.89], "Hf35": [8.76, 1.84, 7.6], "O36": [9.69, 5.17, 2.56], "O37": [3.11, 9.21, 5.15], "O38": [9.78, 5.43, 5.28], "O39": [1.72, 8.12, 3.36], "O40": [7.88, 0.41, 6.14], "O41": [3.01, 9.28, 1.21], "O42": [3.91, 9.16, 9.28], "O43": [-0.02, 0.03, 1.91], "O44": [1.46, 3.71, 9.03], "O45": [4.67, 6.93, 7.61], "O46": [5.22, 1.12, 5.49], "O47": [6.82, 5.11, 8.75], "O48": [8.09, 9.11, 1.48], "O49": [5.84, 8.35, 2.53], "O50": [0.67, 3.43, 5.29], "O51": [7.43, 2.56, 8.99], "O52": [6.85, 9.63, 4.55], "O53": [2.89, 4.73, 4.82], "O54": [10.83, 1.2, 7.48], "O55": [6.56, 8.44, 6.69], "O56": [8.64, 3.49, 0.59], "O57": [6.64, 10.46, 8.54], "O58": [4.18, 3.32, 2.84], "O59": [8.41, 6.46, 7.53], "O60": [6.31, 1.42, 3.07], "O61": [10.65, 7.96, 8.67], "O62": [4.65, 7.15, 4.48], "O63": [10.56, 7.67, 1.81], "O64": [8.84, 0.55, 0.82], "O65": [4.28, 10.51, 7.26], "O66": [7.81, 4.04, 4.18], "O67": [8.43, 6.07, 0.42], "O68": [6.09, 5.48, 1.71], "O69": [6.28, 10.68, 0.41], "O70": [13.85, 1.58, 2.38], "O71": [8.97, 2.56, 2.78], "O72": [8.68, 7.77, 5.19], "O73": [9.27, 3.87, 7.57], "O74": [4.69, 10.48, 3.01], "O75": [0.48, 5.53, 3.71], "O76": [0.31, 5.68, 7.47], "O77": [3.1, 5.57, 10.33], "O78": [8.67, 10.98, 3.39], "O79": [-0.68, 5.29, -0.74], "O80": [1.95, 1.55, 7.47], "O81": [4.43, 3.86, 7.11], "O82": [10.03, 2.55, 9.59], "O83": [2.17, 4.61, 1.87], "O84": [4.95, 3.51, 10.67], "O85": [4.87, 1.65, 8.45], "O86": [10.4, 9.15, 3.78], "O87": [9.76, 2.22, 5.3], "O88": [2.78, 1.97, 4.98], "O89": [3.51, 6.84, 1.9], "O90": [2.57, 6.8, 6.28], "O91": [0.65, 10.94, 4.84], "O92": [10.21, 9.42, -0.15], "O93": [1.0, 6.91, 0.3], "O94": [5.38, 7.29, 10.3], "O95": [8.98, 0.03, 8.69], "O96": [7.32, 2.83, 6.29], "O97": [11.37, 7.46, 5.24], "O98": [12.01, 2.19, 11.05], "O99": [2.2, 7.41, 8.86], "O100": [10.13, 9.39, 6.61], "O101": [0.15, 2.76, 2.81], "O102": [7.8, 8.15, 9.74], "O103": [3.03, 0.9, 10.38], "O104": [7.86, 6.76, 3.06], "O105": [1.33, 9.34, 7.2], "O106": [0.72, -0.22, 9.83], "O107": [6.39, 5.84, 5.77], "P108": [0.54, 1.5, 5.99]}}, "gap_in_hse06_ev": 5.61, "gap_in_r2scan_ev": 4.49, "levels": [{"charges": "+1/0", "above_valence_edge_in_hse06_ev": 4.76, "below_conduction_edge_in_hse06_ev": 0.85, "above_valence_edge_in_r2scan_ev": 3.87}, {"charges": "0/−1", "above_valence_edge_in_hse06_ev": 2.6, "below_conduction_edge_in_hse06_ev": 3.01, "above_valence_edge_in_r2scan_ev": 1.98}, {"charges": "+1/−1", "above_valence_edge_in_hse06_ev": 3.68, "below_conduction_edge_in_hse06_ev": 1.93, "above_valence_edge_in_r2scan_ev": 2.93}], "vertical_levels": [{"from_charge": "0", "to_charge": "+1", "above_valence_edge_in_hse06_ev": 0.85, "below_conduction_edge_in_hse06_ev": 4.76}, {"from_charge": "0", "to_charge": "−1", "above_valence_edge_in_hse06_ev": 4.51, "below_conduction_edge_in_hse06_ev": 1.1}, {"from_charge": "−1", "to_charge": "0", "above_valence_edge_in_hse06_ev": 0.82, "below_conduction_edge_in_hse06_ev": 4.79}], "u_by_charge_in_hse06_ev": {"0": -2.16}, "states_in_hse06": [{"charge": "+1", "unpaired_electrons": 0, "lowest_of_the_charges_tried_at_fermi_levels": "below 3.68 eV", "formation_energy_in_r2scan_ev": 2.26, "correction_included_in_hse06_ev": -0.15, "bonds_of_the_added_P": "O at 1.51, O at 1.56, O at 1.56, O at 1.56 Å", "unpaired_electrons_tried_in_either_method": [0], "starts": {"HSE06": 1, "r²SCAN": 8}, "largest_force_ev_per_angstrom": 0.024, "relaxed_positions_of_atoms_that_moved_over_0.15_angstrom": {"Hf8": [9.88, 6.73, 3.64], "Hf9": [4.37, 1.42, 3.44], "Hf13": [7.48, 1.94, 4.57], "Hf14": [5.71, 3.44, 8.72], "Hf16": [10.2, 3.53, 4.08], "Hf24": [7.81, 4.44, 2.24], "Hf29": [3.9, 1.89, 6.61], "Hf33": [1.06, 9.21, 5.17], "O36": [9.64, 4.97, 2.71], "O46": [5.42, 1.18, 5.34], "O50": [0.56, 2.95, 5.63], "O54": [10.94, 1.61, 7.29], "O58": [4.16, 3.29, 2.63], "O59": [8.38, 6.5, 7.39], "O60": [6.32, 1.4, 2.9], "O63": [10.48, 7.72, 1.97], "O66": [7.42, 3.97, 4.23], "O71": [8.9, 2.48, 2.93], "O72": [8.76, 7.83, 5.04], "O78": [8.59, 10.85, 3.3], "O80": [1.94, 1.62, 7.25], "O84": [4.87, 3.59, 10.44], "O86": [10.63, 9.65, 3.91], "O87": [9.27, 2.41, 5.49], "O88": [3.07, 2.14, 4.82], "O91": [0.84, 11.39, 5.35], "O96": [7.07, 2.9, 6.58], "O104": [7.81, 6.61, 3.09], "P108": [0.68, 1.57, 6.35]}}, {"charge": "0", "unpaired_electrons": 1, "carriers": "on or beside the defect", "formation_energy_in_r2scan_ev": 6.13, "bonds_of_the_added_P": "O at 1.51, O at 1.57, O at 1.58 Å", "atoms_with_most_spin": [{"atom": "P108", "spin": 0.53}, {"atom": "O50", "spin": 0.13, "from_the_added_atom_angstrom": 2.6, "bonds": "Hf at 2.05, Hf at 2.07, Hf at 2.19 Å"}], "unpaired_electrons_tried_in_either_method": [1], "starts": {"HSE06": 1, "r²SCAN": 16}, "largest_force_ev_per_angstrom": 0.038, "relaxed_positions_of_atoms_that_moved_over_0.15_angstrom": {"Hf13": [7.57, 1.93, 4.54], "Hf16": [10.23, 3.57, 4.12], "Hf24": [7.86, 4.45, 2.25], "O36": [9.67, 5.01, 2.73], "O46": [5.36, 1.16, 5.41], "O50": [0.77, 3.53, 5.17], "O53": [2.93, 4.86, 4.71], "O58": [4.17, 3.28, 2.67], "O63": [10.4, 7.78, 1.91], "O66": [7.53, 3.99, 4.26], "O71": [8.89, 2.5, 2.91], "O80": [1.87, 1.49, 7.3], "O84": [4.87, 3.61, 10.48], "O86": [10.6, 9.55, 3.9], "O87": [9.42, 2.29, 5.47], "O88": [3.04, 2.17, 4.88], "O91": [0.85, 11.2, 5.34], "O93": [0.86, 6.88, 0.37], "O96": [7.14, 2.87, 6.52], "P108": [0.57, 1.3, 6.42]}}, {"charge": "−1", "unpaired_electrons": 0, "carriers": "on or beside the defect", "lowest_of_the_charges_tried_at_fermi_levels": "above 3.68 eV", "formation_energy_in_r2scan_ev": 8.12, "correction_included_in_hse06_ev": 0.27, "bonds_of_the_added_P": "O at 1.54, O at 1.63, O at 1.65, Hf at 2.88 Å", "unpaired_electrons_tried_in_either_method": [0, 2], "starts": {"HSE06": 1, "r²SCAN": 20}, "largest_force_ev_per_angstrom": 0.02, "relaxed_positions_of_atoms_that_moved_over_0.15_angstrom": {"Hf8": [9.9, 6.74, 3.63], "Hf10": [8.02, 4.66, 6.35], "Hf13": [7.33, 2.02, 4.71], "Hf14": [5.68, 3.44, 8.67], "Hf16": [10.32, 3.44, 4.34], "Hf18": [8.7, 4.33, 9.76], "Hf22": [1.62, 6.51, 2.12], "Hf23": [1.25, 5.61, 5.5], "Hf24": [7.83, 4.33, 2.47], "Hf31": [6.92, 7.15, 1.18], "Hf35": [8.65, 1.9, 7.77], "O36": [9.65, 4.88, 2.93], "O42": [4.05, 9.17, 9.23], "O46": [5.32, 1.21, 5.42], "O48": [8.03, 9.02, 1.3], "O50": [0.89, 3.71, 5.04], "O51": [7.41, 2.55, 9.26], "O53": [3.01, 4.96, 4.62], "O56": [8.75, 3.46, 0.87], "O58": [4.15, 3.2, 2.59], "O63": [10.28, 7.76, 1.91], "O66": [7.11, 3.99, 4.36], "O68": [6.12, 5.27, 1.68], "O71": [8.78, 2.47, 3.2], "O72": [8.77, 7.84, 5.05], "O73": [9.2, 3.9, 7.83], "O75": [0.5, 5.75, 3.56], "O76": [0.42, 5.71, 7.38], "O77": [2.95, 5.67, 10.38], "O78": [8.58, 10.7, 3.25], "O80": [1.7, 1.64, 7.21], "O81": [4.3, 3.86, 7.02], "O84": [4.81, 3.63, 10.39], "O86": [10.63, 9.59, 3.91], "O87": [9.06, 2.67, 5.72], "O88": [3.04, 2.18, 4.84], "O91": [0.85, 11.12, 5.4], "O93": [0.81, 6.9, 0.39], "O96": [6.93, 2.93, 6.79], "O101": [0.05, 2.57, 2.92], "O102": [7.91, 8.18, 9.51], "O104": [7.79, 6.53, 3.14], "O107": [6.42, 5.93, 5.95], "P108": [0.37, 1.39, 6.29]}}]}